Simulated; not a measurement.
{"formula": "Tl2CrCl3F", "space_group": "Cmmm", "property": "magnetic ground state among collinear orders", "method": {"name": "r²SCAN+U+rVV10 (U = 1 eV on Cr)", "program": "dft", "known_error": "On oxides and halides with a U in our tests, it told rightly whether a magnet has a net moment or is an antiferromagnet in 158 of 184, missed measured ordered moments by 0.3 μB on average, and gave an order to 10 of 11 that really have none. Its competing phases and elements may have used any of our builds. Put on one zero, their energies agreed within 0.13 meV per atom in nine of ten, but about one magnetic run in fifty ended in another state."}, "notes": ["The moments are spins alone, and a site's is that within a sphere whose radius is about 0.4 of its atom's shortest bond.", "The values with spin–orbit coupling rest on a further run, with no atom moved and the spins started along c. All the others leave it out.", "In our tests on five chlorides and bromides, the gap in r²SCAN with a U was up to 1.5 eV too narrow. We have tested no fluoride, whose gap may be several eV too narrow.", "With spin–orbit coupling a gap in r²SCAN+U+rVV10 is usually too narrow, so it needn't be nearer the real one than the gap without.", "With a U, an order of the d orbitals can distort a crystal far more than it really does."], "caution": "Some of these results are doubtful; see the notes after them.", "structure": {"cell": {"a": 5.339, "b": 15.396, "c": 3.92}, "sites": [["Tl", "4i", 0, 0.1586, 0], ["Cr", "2c", 0.5, 0, 0.5], ["Cl", "2d", 0, 0, 0.5], ["Cl", "4j", 0, 0.339, 0.5], ["F", "2b", 0.5, 0, 0]], "relaxed_in": "r²SCAN+U+rVV10 (U = 1 eV on Cr)", "starting_structure": "a calculated one from the Alexandria database"}, "values": {"magnetic_order": "antiferromagnetic", "kind_of_order_is_decided_in_this_method": true, "net_moment_μB_per_formula_unit": 0.0, "site_moments_μB": {"Cr": [3.04, -3.04]}, "with_spin_orbit": {"sizes_of_spin_moments_μB": {"Cr": 3.04}}, "without_it_on_the_same_k_points": {"sizes_of_spin_moments_μB": {"Cr": 3.04}}, "list_of_orders_from_another_structure_or_filling": [{"order": "spins opposed in all of the Cr–Cr pairs at 3.94 Å, none at 5.19 Å and half at 8.85 Å", "energy_meV_per_magnetic_atom": -17.5}, {"order": "an order that has the ground state's share of opposed spins among its nearest pairs (spins opposed in all of the Cr–Cr pairs at 3.94 Å, all at 5.19 Å and half at 8.85 Å)", "energy_meV_per_magnetic_atom": -15.8}, {"order": "parallel spins", "energy_meV_per_magnetic_atom": 0}, {"order": "spins opposed in none of the Cr–Cr pairs at 3.94 Å, none at 5.19 Å and all at 8.85 Å", "energy_meV_per_magnetic_atom": 0.1}]}, "ground_state": {"method": "r²SCAN+U+rVV10", "program": "dft", "energy_above_hull_meV_per_atom": 0}, "notes_on_the_results": {"notes": ["By their coarse meshes of k-points, the list's energies can be several meV off.", "The runs in the list of orders may have had another structure, spin state or filling of the orbitals than the ground state, so their energies needn't measure the coupling of its spins.", "The crystal's relaxation began in space group Immm with 7 atoms in the primitive cell, and didn't keep that symmetry.", "The lowest calculated mixture of competing phases rests on the fitted energy of Cr, with which that metal's compounds are usually off by 0.1 eV for each of its atoms, and seldom by over 0.3. Alloys and other metal-rich compounds of Cr are left out in r²SCAN+U+rVV10, and one of them might lower the mixture.", "Spins are opposed in all of the Cr–Cr pairs at 3.92 Å and in all at 5.34 Å. The spins form alternating (111) layers, 3.1 Å apart. The pairs that Cl or F bridges at over 140° are Cr–F–Cr at 3.92 Å (180°), all opposed; and Cr–Cl–Cr at 5.34 Å (180°), all opposed.", "This is the lowest state found from five collinear starts and from another calculation's result. The list's distances and energies, per Cr, are from rougher runs with fewer k-points, on the structure to which parallel spins first relaxed. With the two compared states relaxed and with the full k-points, this state lies 26 meV per Cr below parallel spins. The two may differ in their structure, moments or orbitals as well as their order, so that needn't be a coupling of the spins, and the lead may be smaller. The list leaves out further states.", "Parallel spins end 132 meV per Cr lower from a later start than from an earlier one, which may come from another structure, other moments or another filling of the orbitals.", "The electrons with a U may settle in several states, and this is the lowest that a search found in this cell. The orbitals with a U have less symmetry than the starting structure, and the atoms were free to follow.", "The search for the ground state also went on from the structure and moments of another calculation of this crystal, which had ended lower than its usual starts, and whose times aren't counted here."]}}